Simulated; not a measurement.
{"material": "amorphous SiO₂/largely crystalline HfO₂ with an oxide layer of Ba, at 10.9×10¹⁴ cations/cm²", "family": "thinner and thicker dipole layers between amorphous silica and largely crystalline hafnia", "design": {"dopant": "Ba", "codopant": null, "share": 50, "cations": 12}, "added_cations_1e14_per_cm2": {"Ba": 10.88}, "method": "Learned potentials made this structure. NEP89 quenched the two films, and PET-MAD relaxed them, and then, with every mass set to 25 u, melted the middle of the stack at 5000 K, held it at 3200 K for 4.5 ps, cooled it to 1400 K in 9 ps and then to 100 K, and relaxed it. r²SCAN at 500 eV (PAW, Γ point, dipole correction) then relaxed it for up to 12 steps, towards 0.12 eV/Å. Atoms tagged 0 stayed where the potentials put them, and those tagged 2 moved as one body. The undoped stacks' and crystalline oxides' values were calculated beforehand in the DFT code, with the same PAW files. A threshold shift is the vacuum step of a blank, which is the same stack with a layer of HfO₂, less this stack's. The blank's layer has as many cations as this one. What HSE06 adds to the blank is taken from a blank with eight. No cell was tested for whether bonds still join the silica to the hafnia.", "check_against_measurements": "At this dose the method failed its check. With La, Al and Y, mean shifts from the blank were 0.37 V off, where predicting no shift gives 0.29, though the three came out in the measured order. From the stack with no layer, which wasn't the check's zero, they were 0.20 V off. The measured values were interpolated or scaled from other doses, and the other elements and quantities are unchecked at this one. No measured shift was compared for Ba.", "limits": "There is no silicon channel, gate metal or fixed charge, and the layer was put at the interface by hand. The potentials have no explicit long-range electrostatics. PET-MAD's energies favour large dipoles more than r²SCAN's do, so it probably exaggerates differences between layers. The slab's free faces can set its gap. The melt's height is fixed by an assumed volume for each oxide, which the added thickness mostly repeats.", "note": "This is one small glass. Its step scatters from glass to glass by 0.6 to 1.2 V, depending on the layer, so only the mean of many is a prediction. A state's shares are as the DFT code divides it among the atoms, and another division would give other shares.", "zero_of_the_shifts": "The blank only adds HfO₂ to HfO₂, which should shift nothing, yet its vacuum step lies 0.41 ± 0.05 V from that of the stack with no layer, for an unknown cause. So the zero of these shifts is unsure by about that much, and those from the blank were mostly more negative than the measured ones.", "threshold_shift_of_all_cells_V": {"mean": -1.905, "standard_error": 0.092, "cells": 128, "mean_from_the_stack_with_no_layer": -1.495}, "r2SCAN": {"vacuum_step_hafnia_less_silica_eV": 0.914, "slab_gap_eV": 3.202, "highest_filled_state_shares": {"Si": 0.0, "O": 0.93, "Hf": 0.05, "Ba": 0.02}, "lowest_empty_state_shares": {"Si": 0.2, "O": 0.7, "Hf": 0.0, "Ba": 0.1}, "threshold_shift_V": -2.989, "largest_force_left_eV_per_angstrom": 0.091, "dopants": {"Ba": {"effective_coordination_number": 5.71, "oxygen_bond_angstrom": 2.708, "share_of_its_oxygens_on_Si": 0.52, "share_of_its_oxygens_on_Hf": 0.59}}, "Si_O_Si_bridges": 39, "oxygens_on_one_Si": 18, "O_O_bonds": 0}, "structure_from_the_learned_potentials": {"cell_angstrom": [10.5, 10.5, 31.0], "elements": "Si Si Si O O Si O Si O O O O O Si O Si O Si O O O Si O O Si O O O O O Si Si Si O Si Si O Si O O O O Si O Si O O O O O Si Si O O O Si Si O O O Si O O Si O O O O O O O O Hf O O O Hf O O O O O O O O O O O Hf Hf O O O O Hf O Hf Hf Hf Hf Hf O O O O Hf O Hf O Hf Hf O O O O Hf O O Hf O Hf Hf Hf O O Hf Hf O Hf Hf O O O O Hf O O O O O O O O O O O O Ba Ba O Ba Ba Ba Ba O O Ba O O Ba Ba O O Ba O O Ba Ba", "tags": "100000100111101010100010000011111100110000011010001111111110111101101000122212212212222111111221112121211212122211211122211221112212212111221221111111111111111111111111", "positions_angstrom": [[4.743, 5.73, 11.72], [4.351, 6.326, 8.695], [2.448, 8.462, 7.846], [2.838, 4.144, 6.006], [7.627, 9.33, 5.148], [5.653, 1.527, 7.595], [5.01, 0.902, 8.948], [7.677, 0.293, 5.842], [6.146, 0.677, 6.276], [8.941, 5.781, 11.984], [8.037, 8.27, 12.414], [4.059, 6.324, 10.315], [4.31, 6.619, 12.965], [7.079, 5.138, 5.948], [7.727, 3.732, 10.66], [1.261, 4.443, 6.256], [0.855, 5.942, 9.911], [0.442, 7.311, 6.196], [3.8, 10.179, 10.981], [1.574, 8.473, 6.462], [0.241, 3.421, 5.454], [9.214, 2.897, 5.771], [9.039, 2.188, 12.238], [8.537, 1.519, 5.112], [8.112, 7.9, 5.778], [5.745, 7.101, 8.536], [7.882, 7.853, 7.399], [10.353, 6.924, 7.647], [10.217, 3.58, 10.123], [1.505, 10.333, 12.333], [0.221, 7.268, 9.221], [9.028, 2.665, 10.738], [7.754, 5.308, 10.993], [6.353, 5.701, 11.671], [7.291, 6.694, 8.388], [4.309, 4.074, 6.684], [0.38, 8.941, 16.203], [9.32, 7.441, 11.976], [3.362, 9.729, 8.194], [4.557, 2.524, 6.997], [8.149, 4.062, 5.387], [8.451, 0.153, 7.26], [8.473, 1.536, 8.129], [9.843, 7.895, 10.432], [3.642, 0.224, 9.416], [7.405, 5.312, 7.54], [1.448, 8.356, 9.132], [3.285, 7.091, 7.76], [7.002, 2.208, 8.198], [9.685, 7.836, 5.344], [1.302, 7.6, 16.574], [10.29, 2.142, 16.45], [7.987, 6.32, 9.754], [1.952, 4.419, 12.997], [6.807, 1.618, 17.013], [2.483, 0.682, 11.445], [6.371, 0.332, 15.998], [8.898, 1.408, 9.686], [2.287, 1.065, 9.829], [4.376, 4.826, 8.119], [2.738, 3.647, 11.869], [4.313, 4.163, 11.828], [2.249, 3.826, 10.314], [0.96, 4.363, 9.497], [0.984, 4.418, 7.875], [5.839, 3.653, 14.822], [2.45, 3.147, 20.34], [9.368, 2.627, 7.369], [2.985, 2.037, 12.204], [7.318, 6.586, 5.214], [1.026, 5.926, 5.618], [5.529, 4.662, 5.759], [0.424, 6.577, 21.798], [3.823, 6.477, 24.066], [6.31, 1.231, 25.825], [3.823, 9.976, 24.068], [5.776, 5.069, 19.247], [6.352, 6.477, 23.868], [1.105, 6.473, 23.889], [6.501, 5.289, 21.199], [6.309, 4.728, 25.822], [3.51, 1.223, 25.886], [5.975, 10.354, 19.381], [8.75, 8.225, 25.888], [1.064, 4.724, 25.845], [6.31, 8.234, 25.818], [9.079, 2.97, 24.074], [4.19, 6.335, 19.616], [9.324, 10.059, 21.147], [3.655, 6.538, 21.5], [7.557, 9.096, 21.511], [10.416, 4.628, 22.323], [7.611, 5.76, 15.645], [6.352, 9.984, 23.864], [2.362, 6.474, 25.469], [2.816, 7.728, 15.974], [7.341, 7.055, 21.172], [3.99, 2.844, 21.575], [10.197, 1.222, 24.368], [7.75, 0.357, 18.488], [7.603, 9.975, 25.453], [1.852, 5.818, 20.77], [1.106, 9.975, 23.888], [2.479, 1.424, 22.147], [7.092, 9.574, 16.835], [2.361, 2.973, 25.468], [7.533, 4.658, 18.34], [10.194, 4.722, 24.371], [1.168, 2.924, 16.866], [7.602, 6.475, 25.455], [2.361, 9.974, 25.469], [9.079, 9.973, 24.072], [9.215, 6.551, 20.656], [5.158, 8.018, 22.055], [6.354, 2.973, 23.866], [0.555, 9.841, 18.216], [0.784, 10.072, 20.286], [3.719, 9.853, 20.729], [7.602, 2.971, 25.454], [3.51, 8.224, 25.885], [4.941, 4.727, 24.349], [0.853, 2.806, 21.618], [5.646, 9.988, 21.351], [1.107, 2.968, 23.886], [3.825, 2.976, 24.07], [7.044, 3.999, 16.433], [2.067, 9.954, 21.831], [4.11, 4.711, 22.296], [4.94, 8.228, 24.347], [4.942, 1.226, 24.348], [10.21, 8.47, 22.269], [1.066, 8.226, 25.846], [8.748, 4.721, 25.886], [9.081, 9.405, 19.082], [10.195, 8.224, 24.371], [5.23, 3.21, 20.028], [10.185, 1.144, 22.238], [8.138, 0.989, 20.335], [1.066, 1.226, 25.846], [8.752, 1.221, 25.887], [5.096, 4.44, 17.359], [9.08, 6.474, 24.076], [3.509, 4.726, 25.884], [0.672, 6.15, 16.221], [9.043, 3.222, 16.201], [6.673, 7.152, 19.353], [5.221, 1.269, 22.193], [10.116, 4.744, 14.311], [7.927, 3.224, 21.474], [1.217, 7.826, 18.229], [3.549, 5.054, 15.328], [4.242, 8.628, 18.261], [2.194, 7.802, 11.93], [6.521, 7.644, 14.287], [10.177, 3.035, 20.154], [0.02, 7.549, 13.016], [0.809, 4.675, 18.682], [0.134, 1.395, 15.059], [4.76, 0.205, 16.052], [3.977, 1.973, 18.107], [8.622, 7.071, 17.758], [6.938, 0.346, 14.48], [9.781, 0.972, 17.562], [2.356, 0.034, 15.18], [2.289, 0.047, 17.761], [2.281, 7.938, 22.046], [6.195, 2.281, 12.921], [9.449, 10.412, 13.512]]}, "structure_after_r2SCAN": {"cell_angstrom": [10.5, 10.5, 31.0], "elements": "Si Si Si O O Si O Si O O O O O Si O Si O Si O O O Si O O Si O O O O O Si Si Si O Si Si O Si O O O O Si O Si O O O O O Si Si O O O Si Si O O O Si O O Si O O O O O O O O Hf O O O Hf O O O O O O O O O O O Hf Hf O O O O Hf O Hf Hf Hf Hf Hf O O O O Hf O Hf O Hf Hf O O O O Hf O O Hf O Hf Hf Hf O O Hf Hf O Hf Hf O O O O Hf O O O O O O O O O O O O Ba Ba O Ba Ba Ba Ba O O Ba O O Ba Ba O O Ba O O Ba Ba", "tags": "100000100111101010100010000011111100110000011010001111111110111101101000122212212212222111111221112121211212122211211122211221112212212111221221111111111111111111111111", "positions_angstrom": [[4.822, 5.754, 11.657], [4.351, 6.326, 8.695], [2.448, 8.462, 7.846], [2.838, 4.144, 6.006], [7.627, 9.33, 5.148], [5.653, 1.527, 7.595], [5.017, 0.889, 8.932], [7.677, 0.293, 5.842], [6.146, 0.677, 6.276], [8.975, 5.878, 11.933], [8.003, 8.381, 12.305], [4.046, 6.359, 10.303], [4.465, 6.641, 12.918], [7.079, 5.138, 5.948], [7.908, 3.771, 10.567], [1.261, 4.443, 6.256], [0.796, 5.924, 9.92], [0.442, 7.311, 6.196], [3.796, 10.251, 10.979], [1.574, 8.473, 6.462], [0.241, 3.421, 5.454], [9.214, 2.897, 5.771], [9.044, 2.138, 12.207], [8.537, 1.519, 5.112], [8.112, 7.9, 5.778], [5.745, 7.101, 8.536], [7.882, 7.853, 7.399], [10.353, 6.924, 7.647], [10.415, 3.447, 10.176], [1.498, 10.396, 12.296], [0.226, 7.277, 9.233], [9.132, 2.631, 10.726], [7.86, 5.338, 10.915], [6.405, 5.695, 11.45], [7.291, 6.694, 8.388], [4.309, 4.074, 6.684], [0.575, 9.304, 15.837], [9.295, 7.556, 11.928], [3.362, 9.729, 8.194], [4.557, 2.524, 6.997], [8.149, 4.062, 5.387], [8.451, 0.153, 7.26], [8.473, 1.536, 8.129], [9.852, 7.969, 10.396], [3.636, 0.236, 9.405], [7.405, 5.312, 7.54], [1.47, 8.339, 9.131], [3.285, 7.091, 7.76], [7.002, 2.208, 8.198], [9.685, 7.836, 5.344], [1.534, 7.978, 16.162], [10.496, 2.484, 16.15], [8.117, 6.336, 9.671], [2.04, 4.634, 12.782], [7.021, 1.842, 16.677], [2.45, 0.747, 11.393], [6.545, 0.517, 15.758], [8.939, 1.396, 9.656], [2.279, 1.089, 9.765], [4.376, 4.826, 8.119], [2.817, 3.738, 11.743], [4.406, 4.18, 11.757], [2.406, 3.895, 10.165], [1.022, 4.37, 9.492], [0.984, 4.418, 7.875], [5.968, 3.801, 14.615], [2.72, 3.6, 20.012], [9.368, 2.627, 7.369], [2.932, 2.128, 12.125], [7.318, 6.586, 5.214], [1.026, 5.926, 5.618], [5.529, 4.662, 5.759], [0.632, 6.998, 21.442], [4.043, 6.921, 23.7], [6.53, 1.674, 25.459], [4.043, 10.42, 23.702], [5.991, 5.452, 18.974], [6.572, 6.921, 23.502], [1.325, 6.917, 23.523], [6.763, 5.701, 20.886], [6.529, 5.172, 25.456], [3.73, 1.667, 25.52], [6.211, 10.72, 19.03], [8.97, 8.668, 25.522], [1.284, 5.167, 25.479], [6.53, 8.677, 25.452], [9.299, 3.414, 23.708], [4.403, 6.718, 19.292], [9.57, 10.469, 20.83], [3.868, 6.972, 21.172], [7.784, 9.52, 21.158], [10.621, 5.058, 21.948], [7.756, 6.014, 15.355], [6.572, 10.428, 23.498], [2.582, 6.918, 25.103], [2.989, 8.099, 15.425], [7.569, 7.479, 20.838], [4.226, 3.283, 21.278], [10.417, 1.665, 24.002], [8.013, 0.659, 18.171], [7.823, 10.419, 25.087], [2.076, 6.246, 20.436], [1.326, 10.419, 23.522], [2.701, 1.864, 21.79], [7.361, 9.79, 16.537], [2.581, 3.416, 25.102], [7.729, 4.987, 18.052], [10.414, 5.165, 24.005], [1.394, 3.291, 16.47], [7.822, 6.918, 25.089], [2.581, 10.418, 25.103], [9.299, 10.416, 23.706], [9.44, 6.985, 20.271], [5.382, 8.446, 21.68], [6.574, 3.417, 23.5], [0.803, 10.181, 17.922], [1.032, 10.48, 19.955], [3.955, 10.312, 20.362], [7.822, 3.415, 25.089], [3.73, 8.668, 25.519], [5.161, 5.17, 23.983], [1.093, 3.247, 21.255], [5.88, 10.405, 21.02], [1.327, 3.412, 23.52], [4.045, 3.419, 23.704], [7.212, 4.289, 16.182], [2.321, 10.393, 21.504], [4.361, 5.16, 21.937], [5.16, 8.672, 23.981], [5.162, 1.67, 23.982], [10.414, 8.892, 21.912], [1.286, 8.669, 25.48], [8.968, 5.165, 25.52], [9.34, 9.73, 18.776], [10.415, 8.668, 24.005], [5.508, 3.595, 19.763], [10.404, 1.59, 21.866], [8.388, 1.383, 19.958], [1.286, 1.67, 25.48], [8.972, 1.664, 25.521], [5.287, 4.754, 17.104], [9.3, 6.917, 23.71], [3.729, 5.169, 25.518], [0.895, 6.512, 15.907], [9.213, 3.527, 16.004], [6.89, 7.532, 19.02], [5.44, 1.685, 21.839], [10.263, 4.996, 14.161], [8.18, 3.624, 21.116], [1.576, 8.219, 17.819], [3.666, 5.15, 15.152], [4.422, 8.983, 17.962], [2.256, 7.846, 12.177], [6.488, 7.938, 14.23], [10.464, 3.463, 19.756], [-0.026, 7.663, 12.993], [1.193, 5.061, 18.336], [0.283, 1.788, 14.721], [4.951, 0.355, 15.899], [4.322, 2.208, 17.936], [8.87, 7.36, 17.483], [6.994, 0.452, 14.207], [10.042, 1.282, 17.232], [2.559, 0.54, 14.92], [2.489, 0.451, 17.442], [2.499, 8.383, 21.68], [6.353, 2.38, 12.731], [9.55, 10.423, 13.672]]}, "run_times": ["melt and quench of 2 cells with the learned potential PET-MAD, 64 runs (168 atoms): 2,013 to 5,289 s each on 4 vCPUs (AMD EPYC, Intel Xeon).", "r²SCAN relaxation, 127 runs (168 atoms): 137 to 1,746 s each on 16 vCPUs (AMD EPYC, Intel Xeon).", "HSE06 single point, 4 runs (168 atoms): 495 to 1,125 s each on 16 vCPUs (AMD EPYC, Intel Xeon).", "r²SCAN relaxation (168 atoms): 643 s on 16 vCPUs (AMD EPYC)."]}